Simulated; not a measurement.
{"formula": "MnHCO3", "space_group": "P2_1/c", "property": "orbital make-up of the electronic states", "method": {"name": "r²SCAN+U+rVV10 (U = 1.7 eV on Mn), with Löwdin's projections of the states", "program": "our DFT code", "known_error": "In our tests on eleven compounds of Cr to Ni, VASP's U, which acts on other orbitals than our DFT code's, gave the d states 1 to 9 points more of the valence edge, in one made the lowest empty state another band's, and moved the d states' centre up by up to 0.4 eV and the anion's p down by up to 0.6 in the five where those were compared, while another choice of orbitals often changes a share by 10 to 60% of itself."}, "notes": ["Our DFT code projects the states on free atoms' orbitals, made orthogonal by Löwdin's method, and our own script averages over energy, so counts and shares are approximate.", "A shell's centre is the mean energy of the middle 80% of its filled states, over all its element's atoms, and its marks are the means around their 10% and 90% points. Its count includes its share of the bonds, so a formally empty shell has one too.", "What a shell has below the lowest energy that is counted, as in the 2s bands of N, O and F, is left out, so its count can be short.", "Energies are from the valence-band top, and states are counted down to −12 eV. A shell may have gaps between its marks, so its centre is a mean and needn't be a level. Weight in a distant band can pull a mark far out, and the centre too.", "The U lowers the filled states of the shell that it acts on and raises the empty ones, so these figures depend on its size.", "The shares of the highest filled and the lowest empty state are means over any states that are degenerate with them. Those within 0.3 eV can differ, since a flatter band nearby can outweigh that state.", "The rest of the states lies in shells that aren't named, such as most elements' outer s, or in no orbital, as between the atoms. Most metals' empty p shells aren't projected on, so their neighbours' counts and shares take in part of that weight.", "The remaining notes are on the crystal's structure and ground state.", "In our tests on oxides of divalent Mn or Ni, the gap in r²SCAN with a U was mostly too narrow, by up to 1.8 eV.", "r²SCAN+U+rVV10 can choose the wrong magnetic order, or give one to a crystal that really has none."], "structure": {"cell": {"a": 10.723, "b": 5.689, "c": 13.759, "beta": 119.48}, "sites": [["Mn", "4e", 0.039, 0.228, 0.2018], ["Mn", "4e", 0.2881, 0.7402, 0.3003], ["Mn", "4e", 0.3721, 0.221, 0.7046], ["H", "4e", 0.1306, 0.5255, 0.112], ["H", "4e", 0.1839, 0.4931, 0.8908], ["H", "4e", 0.4757, 0.0011, 0.1149], ["C", "4e", 0.1604, 0.576, 0.5423], ["C", "4e", 0.1841, 0.1087, 0.9705], ["C", "4e", 0.4948, 0.5984, 0.037], ["O", "4e", 0.0739, 0.7382, 0.4927], ["O", "4e", 0.1213, 0.0671, 0.8674], ["O", "4e", 0.1333, 0.5573, 0.8156], ["O", "4e", 0.1806, 0.0422, 0.6866], ["O", "4e", 0.2302, 0.5443, 0.6467], ["O", "4e", 0.2614, 0.2167, 0.5177], ["O", "4e", 0.412, 0.7328, 0.4901], ["O", "4e", 0.4277, 0.0703, 0.3591], ["O", "4e", 0.4739, 0.5694, 0.3107]], "relaxed_in": "r²SCAN+U+rVV10 (U = 1.7 eV on Mn)", "starting_structure": "a measured one from the Crystallography Open Database"}, "values": {"filled_shells": {"Mn 3d": {"electrons_per_atom": 5.2, "centre_eV": -2.42, "lower_mark_eV": -5.0, "upper_mark_eV": -0.6}, "H 1s": {"electrons_per_atom": 0.3, "centre_eV": -6.98, "lower_mark_eV": -8.0, "upper_mark_eV": -5.0}, "C 2p": {"electrons_per_atom": 1.5, "centre_eV": -7.03, "lower_mark_eV": -8.8, "upper_mark_eV": -3.7}, "O 2p": {"electrons_per_atom": 4.8, "centre_eV": -4.81, "lower_mark_eV": -8.3, "upper_mark_eV": -2.0}}, "shares_within_0.3_eV_of_the_valence_band_top_percent": {"Mn 3d": 53, "O 2p": 43, "the rest": 3}, "shares_within_0.3_eV_of_the_conduction_band_bottom_percent": {"C 2p": 47, "O 2p": 45, "Mn 3d": 2, "the rest": 5}, "shares_of_the_highest_filled_state_percent": {"Mn 3d": 51, "O 2p": 46, "the rest": 3}, "shares_of_the_lowest_empty_state_percent": {"C 2p": 48, "O 2p": 46, "Mn 3d": 2, "the rest": 4}}, "ground_state": {"method": "r²SCAN+U+rVV10", "program": "our DFT code", "energy_above_hull_meV_per_atom": 72, "magnetic_order": "antiferromagnetic"}, "run_times": {"this_property": ["Our DFT code, r²SCAN+U+rVV10 single point with density of states (144 atoms, 45 k-points, 120-point k-mesh for the density of states, spin-polarised): 13 min on 32 vCPUs (AMD EPYC)."]}}